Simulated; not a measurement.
{"formula": "Ni5GaTe2", "space_group": "I4/mmm", "property": "relaxed structure and formation energy", "method": {"name": "r²SCAN+rVV10", "program": "dft", "known_error": "On layered crystals in our tests, it missed measured formation enthalpies by 0.08 eV per atom and volumes by 1.9% on average. Its competing phases and elements may have used one too. Put on one zero, their energies agreed within 0.13 meV per atom in nine of ten, but about one magnetic run in fifty ended in another state."}, "notes": ["A learned potential took the relaxation's first steps, and DFT finished it. No distortion of lower symmetry was looked for, except any that an order of spins or orbitals brings, so the crystal may be unstable against one.", "The values with spin–orbit coupling rest on a further run, with no atom moved and the spins started along c. All the others leave it out.", "The hull is built from a list of measured and predicted phases of these elements, in the same method. Most of those were relaxed by a learned potential and then loosely by DFT, which in a few left the potential's cell as it was.", "In our tests the cohesive energies of 22 transition metals missed by 0.4 eV per atom on average, and a compound carries its elements' errors in proportion.", "The states at the Fermi level are averaged over about 0.1 eV.", "A label such as Ni1 counts that element's sites, in the structure's order.", "The formation energy is relative to ferromagnetic fcc Ni, α-Ga and trigonal Te.", "Our list of phases has no other structure of this formula, so none was compared."], "caution": "Some of these results are doubtful; see the notes after them.", "values": {"formation_energy_eV_per_atom": -0.279, "energy_above_hull_meV_per_atom": 0, "cohesive_energy_eV_per_atom": 4.35, "band_gap_eV": 0.0, "states_at_fermi_level_per_eV_per_atom": 0.36, "unenhanced_sommerfeld_coefficient_mJ_per_K2_per_mol_of_atoms": 0.84, "density_g_per_cm3": 7.96, "volume_Å3_per_atom": 16.13, "magnetic_order": "antiferromagnetic", "kind_of_order_is_decided_in_this_method": false, "net_moment_μB_per_formula_unit": 0.0, "formation_energy_with_spin_orbit_eV_per_atom": -0.276, "band_gap_with_spin_orbit_eV": 0.0, "states_at_fermi_level_with_spin_orbit_per_eV_per_atom": 0.37, "dimensions_of_bonding": 2, "is_polar": false, "nearest_neighbours_Å": {"Ni–Ga": 2.47, "Ni–Ni": 2.47, "Ni–Te": 2.48}, "neighbours": {"Ni1": "8 Ni at 2.47 Å and 4 Ga at 2.58 Å [cuboctahedron]", "Ni2": "6 Ni (2 at 2.47 and 4 at 2.58 Å), 2 Ga at 2.47 Å and 2 Te at 2.48 Å", "Ga": "12 Ni (8 at 2.47 and 4 at 2.58 Å) [cuboctahedron]", "Te": "4 Ni at 2.48 Å"}, "shortest_distances_of_other_pairs_Å": {"Ga–Ga": 3.64}, "lowest_mixture_of_other_formulas": [{"formula": "Ni3Ga", "space_group": "Pm-3m", "share_of_atoms": 0.5, "formation_energy_eV_per_atom": -0.288, "structure_is_from": "the Materials Project"}, {"formula": "NiTe", "space_group": "R3m", "share_of_atoms": 0.5, "formation_energy_eV_per_atom": -0.208, "structure_is_by_analogy": true}], "energy_above_that_mixture_meV_per_atom": -31}, "structure": {"cell": {"a": 3.644, "c": 19.439}, "sites": [["Ni", "2a", 0, 0, 0], ["Ni", "8g", 0, 0.5, 0.086], ["Ga", "2b", 0, 0, 0.5], ["Te", "4e", 0, 0, 0.1725]], "relaxed_in": "r²SCAN+rVV10", "before_relaxation": {"source": "a guess, made by putting other elements into another crystal's structure, and relaxing or resizing it with learned potentials", "space_group": "I4/mmm", "cell": {"a": 3.673, "c": 19.167}, "sites": [["Ni", "2a", 0, 0, 0], ["Ni", "8g", 0, 0.5, 0.087], ["Ga", "2b", 0, 0, 0.5], ["Te", "4e", 0, 0, 0.1739]]}}, "notes_on_the_results": {"notes": ["The strongest bonds, judged by their lengths, form layers, and the shortest contact between those is Te–Te at 3.96 Å.", "The relaxed crystal is itself among the listed phases, one built by analogy with a form of Ni₅SnTe₂.", "The magnetic order is undecided, since the lowest states are too close to rank with confidence. Only some starts reach its moments, and DFT often gives such a metal moments that the real one lacks, so this one's may not be real."]}, "run_times": {"relaxation_and_ground_state": ["The learned potential PET-OMat, first guess at the structure, which DFT may not use (8 atoms): 8 s on 4 vCPUs (Intel Xeon).", "r²SCAN+rVV10 single point, 9 runs (8 atoms): from 9 s (256 k-points, light settings) to 32 s (256 k-points, spin-polarised, light settings) on 4 vCPUs (AMD EPYC), summing to 2.8 min.", "r²SCAN+rVV10 single point, 8 runs (16 atoms, 128 k-points, spin-polarised, light settings): 11 to 24 s each on 16 vCPUs (AMD EPYC), summing to 2.0 min.", "r²SCAN+rVV10 relaxation, 3 runs (8 atoms): from 9 s (288 k-points, 7 steps) to 33 s (675 k-points, spin-polarised, 6 steps) on 16 vCPUs (AMD EPYC), summing to 56 s.", "r²SCAN+rVV10 single point with band energies (8 atoms, 675 k-points, bands at 157 k-points, spin-polarised): 30 s on 16 vCPUs (AMD EPYC).", "r²SCAN+rVV10 single point with density of states (8 atoms, 144 k-points, 1,152-point k-mesh for the density of states, spin-polarised): 16 s on 16 vCPUs (AMD EPYC).", "r²SCAN+rVV10+SOC single point with density of states (8 atoms, 144 k-points, 1,152-point k-mesh for the density of states): 1.7 min on 16 vCPUs (AMD EPYC).", "Together these used 98 vCPU-minutes."]}}